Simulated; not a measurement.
{"formula": "Sc2MoRh5B2", "space_group": "P4/mbm", "property": "electric field gradients and quadrupole couplings", "method": {"name": "r²SCAN", "program": "dft", "known_error": "In our tests on 74 crystals, 83 quadrupole couplings of various elements lay typically 10% from the measured ones, and within 25% four times in five, though small ones can be far off."}, "notes": ["The gradients are for atoms at rest. Vzz is the tensor's principal value of largest size. A coupling is the size of eQVzz/h, for the isotope's tabulated quadrupole moment Q (Stone, IAEA, INDC(NDS)-0833, 2021). A site's number counts its element's sites in the structure's order."], "caution": "Some of these results are doubtful; see the notes after them.", "structure": {"cell": {"a": 9.433, "c": 3.045}, "sites": [["Sc", "4g", 0.1763, 0.6763, 0], ["Mo", "2a", 0, 0, 0], ["Rh", "2c", 0, 0.5, 0.5], ["Rh", "8j", 0.0713, 0.223, 0.5], ["B", "4g", 0.3789, 0.8789, 0]], "relaxed_in": "r²SCAN", "starting_structure": "a guess, made by putting other elements into a known structure and scaling its cell"}, "values": {"sites": {"Sc": {"Vzz_1e21_V_per_m2": 1.47, "asymmetry": 0.42, "isotope": "45Sc", "quadrupole_coupling_size_MHz": 7.84, "highest_NQR_line_MHz": 1.65}, "Mo": {"Vzz_1e21_V_per_m2": -2.21, "asymmetry": 0.0, "isotope": "95Mo", "quadrupole_coupling_size_MHz": 1.18, "highest_NQR_line_MHz": 0.353}, "Rh1": {"Vzz_1e21_V_per_m2": -7.13, "asymmetry": 0.45}, "Rh2": {"Vzz_1e21_V_per_m2": 3.46, "asymmetry": 1.0}, "B": {"Vzz_1e21_V_per_m2": -0.36, "asymmetry": 0.69, "Vzz_axis": "along c", "isotope": "11B", "quadrupole_coupling_size_MHz": 0.352, "highest_NQR_line_MHz": 0.19}}}, "ground_state": {"method": "r²SCAN", "program": "dft", "energy_above_hull_meV_per_atom": 103, "magnetic_order": "none"}, "notes_on_the_results": {"notes": ["By Löwdin's projections, B's p orbital along the axis of Vzz holds 0.88 electrons, and the two across it 0.88 each on average. These counts move charge from anions to cations, so they compare only between sites with like neighbours, and to about 0.03 electron. In our tests an imbalance of under 0.2 electron followed the gradient poorly.", "At Sc, Mo, Rh1 and Rh2, a coarser mesh of k-points may change the gradient by up to a quarter, or by 0.04 × 10²¹ V/m² where it is small.", "Where the asymmetry is near 1, Vzz's sign and axis say little."]}, "run_times": {"this_property": ["r²SCAN single point with electric field gradients, 2 runs (20 atoms): 8 s (324 k-points) and 13 s (700 k-points) on 16 vCPUs (AMD EPYC).", "r²SCAN single point (20 atoms, 324 k-points): 19 s on 16 vCPUs (AMD EPYC).", "Together these used 11 vCPU-minutes."]}}